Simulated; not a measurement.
{"formula": "Cs2UBr5Cl", "space_group": "I4mm", "property": "magnetic ground state among collinear orders", "method": {"name": "r²SCAN+U (U = 1 eV on uranium)", "program": "dft", "known_error": "On oxides and halides of Ce and uranium we have tested it on only two measured magnets, which are too few to give its error."}, "notes": ["The moments are spins alone, and a site's is that within a sphere whose radius is about 0.4 of its atom's shortest bond.", "The values with spin–orbit coupling rest on a further run, with no atom moved and the spins started along c. All the others leave it out. A small change in an actinide's spin doesn't show that the coupling matters little.", "The moments on uranium are the spins alone, without the orbital moment, which opposes the spin and is usually as large or larger. The real moments on uranium, and their order, may be quite different, or they may vanish.", "In our tests on UO₂, CeO₂ and CeF₃, the gap in r²SCAN+U was about 1 to 3 eV too narrow (against the measured gaps in Chen and Kaltsoyannis, J. Phys. Chem. C 126, 11426, 2022; Lukens et al., Chemical Science, 2023; and Itoh et al., Journal of Luminescence, 2009).", "With spin–orbit coupling a gap in r²SCAN+U is usually too narrow, so it needn't be nearer the real one than the gap without."], "caution": "Some of these results are doubtful; see the notes after them.", "values": {"magnetic_order": "ferromagnetic", "kind_of_order_is_decided_in_this_method": false, "net_moment_μB_per_formula_unit": 2.0, "magnetisation_T": 0.067, "site_moments_μB": {"U": 1.9}, "with_spin_orbit": {"sizes_of_spin_moments_μB": {"U": 1.78}, "net_spin_moment_μB_per_formula_unit": 1.9}, "without_it_on_the_same_k_points": {"sizes_of_spin_moments_μB": {"U": 1.9}, "net_spin_moment_μB_per_formula_unit": 2.0}, "list_of_orders": [{"order": "spins opposed in half of the U–U pairs at 7.86 Å and half at 7.89 Å", "energy_meV_per_magnetic_atom": -0.1}, {"order": "spins opposed in all of the U–U pairs at 7.86 Å and all at 7.89 Å", "energy_meV_per_magnetic_atom": -0.1}, {"order": "spins opposed in all of the U–U pairs at 7.86 Å and none at 7.89 Å", "energy_meV_per_magnetic_atom": -0.1}, {"order": "parallel spins", "energy_meV_per_magnetic_atom": 0}]}, "structure": {"cell": {"a": 7.931, "c": 11.054}, "sites": [["Cs", "4b", 0, 0.5, 0], ["U", "2a", 0, 0, 0.2484], ["Br", "2a", 0, 0, 0.5], ["Br", "8c", 0.249, 0.249, 0.2505], ["Cl", "2a", 0, 0, 0.0125]], "relaxed_in": "r²SCAN+U (U = 1 eV on uranium)", "starting_structure": "a calculated one from the Alexandria database"}, "ground_state": {"method": "r²SCAN+U", "program": "dft", "energy_above_hull_meV_per_atom": 2}, "notes_on_the_results": {"notes": ["By their coarse meshes of k-points, the list's energies can be several meV off.", "The magnetic order is undecided, since the lowest states are too close to rank with confidence. One of them has opposed spins and no net moment, and the values are for another. The spins lie 7.9 Å or more apart and hardly couple, so they would be paramagnetic at all but the lowest temperatures.", "No state is clearly lower than this one, of those found from six collinear starts. The list's distances and energies, per U, are from rougher runs with fewer k-points, on the structure relaxed from parallel spins. With the full k-points, and relaxed only where that promised a gain, the best other state lies 0.1 meV per U lower. That is so slight that parallel spins are shown by convention. The gap depends on the order: in r²SCAN+U and on the same k-points, another state, with opposed spins and no net moment, has a gap that is 0.09 eV wider. The list leaves out further states, from +0.1 up.", "An order of the f orbitals strains the crystal by up to 0.4% and shifts atoms by up to 0.08 Å, which is averaged out in the structure that is given.", "The electrons with a U may settle in several states, and this is the lowest that a search found in this cell. The orbitals with a U have less symmetry than the starting structure, and the atoms were free to follow. A run that starts from free atoms' orbitals, with high parallel spins, ends instead in another insulating state. That lies 38 meV per atom above the lowest state that a search of the orbitals finds, with both on a starting guess that a learned potential had relaxed and DFT hadn't."]}}